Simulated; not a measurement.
{"formula": "GdRu2", "space_group": "P6_3/mmc", "property": "cell", "units": {"volume": "Å³ per atom", "a": "Å", "c": "Å"}, "notes": ["A calculated cell leaves out zero-point and thermal expansion, unless its method names them.", "The starting structure is a calculated one from the Open Quantum Materials Database, with 12 atoms in the primitive cell.", "Each ground state has the lowest of a few collinear magnetic orders, which needn't be the real crystal's.", "A method without structure_from relaxed the crystal itself. Its time sums all of its runs on this crystal, with any search of magnetic orders. A method with structure_from starts from that ground state, whose runs its time leaves out, and so does one with relaxed_again_from, which then relaxes the crystal by its own method. Runs on elements and free atoms, which many crystals share, are mostly left out too. Machines differ, so like runs' times can differ severalfold. K-points are counted before symmetry."], "calculated": {"learned potentials": [{"method": "MACE-MPA-0 (a learned potential that was trained on PBE), at its own relaxed structure and not DFT's", "program": "UPET 0.3.1; MACE 0.3.16; ASE 3.30", "calculation": "a look by learned potentials", "values": {"volume": 18.11}, "vCPU_hours": 0.68, "longest_run": "The learned potentials MACE-MPA-0, PET-OMat and PET-OMATPES, relaxation in each (40 atoms): 92 s on 4 vCPUs (AMD EPYC)", "time_is_shared_with": ["PET-OMATPES", "PET-OMat"]}, {"method": "PET-OMat (a learned potential that was trained on PBE), at its own relaxed structure and not DFT's", "program": "UPET 0.3.1; MACE 0.3.16; ASE 3.30", "calculation": "a look by learned potentials", "values": {"volume": 18.05}, "vCPU_hours": 0.68, "longest_run": "The learned potentials MACE-MPA-0, PET-OMat and PET-OMATPES, relaxation in each (40 atoms): 92 s on 4 vCPUs (AMD EPYC)", "time_is_shared_with": ["PET-OMATPES", "MACE-MPA-0"]}, {"method": "PET-OMATPES (a learned potential that was trained on r²SCAN), at its own relaxed structure and not DFT's", "program": "UPET 0.3.1; MACE 0.3.16; ASE 3.30", "calculation": "a look by learned potentials", "values": {"volume": 17.87}, "vCPU_hours": 0.68, "longest_run": "The learned potentials MACE-MPA-0, PET-OMat and PET-OMATPES, relaxation in each (40 atoms): 92 s on 4 vCPUs (AMD EPYC)", "time_is_shared_with": ["PET-OMat", "MACE-MPA-0"]}], "the local density approximation": [{"method": "LDA", "program": "our DFT code", "values": {"volume": 16.92, "a": 5.167, "c": 8.781}, "magnetic_order": "ferromagnetic", "vCPU_hours": 1.2, "longest_run": "Our DFT code, LDA single point (12 atoms, 600 k-points, spin-polarised): 2.5 min on 4 vCPUs (Intel Xeon)"}], "GGAs": [{"method": "AM05", "program": "VASP 6.6.1", "values": {"volume": 17.27, "a": 5.198, "c": 8.856}, "magnetic_order": "ferromagnetic"}, {"method": "BLYP", "program": "our DFT code", "values": {"volume": 18.94, "a": 5.348, "c": 9.177}, "magnetic_order": "ferromagnetic, undecided", "vCPU_hours": 1.1, "longest_run": "Our DFT code, BLYP single point (12 atoms, 486 k-points, spin-polarised): 2.9 min on 4 vCPUs (Intel Xeon)"}, {"method": "PBE", "program": "VASP 6.6.1", "values": {"volume": 18.08, "a": 5.273, "c": 9.012}, "magnetic_order": "ferromagnetic"}, {"method": "PBE", "program": "our DFT code", "values": {"volume": 18.08, "a": 5.28, "c": 8.984}, "magnetic_order": "ferromagnetic", "vCPU_hours": 1.0, "longest_run": "Our DFT code, PBE single point (12 atoms, 600 k-points, spin-polarised): 85 s on 4 vCPUs (Intel Xeon)"}, {"method": "PBEsol", "program": "our DFT code", "values": {"volume": 17.34, "a": 5.211, "c": 8.851}, "magnetic_order": "ferromagnetic", "vCPU_hours": 1.4, "longest_run": "Our DFT code, PBEsol single point (24 atoms, 96 k-points, spin-polarised, light settings): 69 s on 16 vCPUs (AMD EPYC)"}, {"method": "PBEsol", "program": "VASP 6.6.1", "values": {"volume": 17.34, "a": 5.203, "c": 8.876}, "magnetic_order": "ferromagnetic"}, {"method": "revPBE", "program": "our DFT code", "values": {"volume": 18.36, "a": 5.306, "c": 9.034}, "magnetic_order": "ferromagnetic", "vCPU_hours": 1.1, "longest_run": "Our DFT code, revPBE single point (12 atoms, 600 k-points, spin-polarised): 68 s on 4 vCPUs (AMD EPYC)"}, {"method": "RPBE", "program": "our DFT code", "values": {"volume": 18.47, "a": 5.317, "c": 9.053}, "magnetic_order": "ferromagnetic", "vCPU_hours": 1.3, "longest_run": "Our DFT code, RPBE single point (12 atoms, 600 k-points, spin-polarised): 69 s on 4 vCPUs (AMD EPYC)"}], "GGAs with dispersion forces": [{"method": "BEEF-vdW", "program": "VASP 6.6.1", "values": {"volume": 18.36, "a": 5.3, "c": 9.055}, "magnetic_order": "ferromagnetic"}, {"method": "optB86b-vdW", "program": "VASP 6.6.1", "values": {"volume": 17.67, "a": 5.234, "c": 8.939}, "magnetic_order": "ferromagnetic"}, {"method": "optB88-vdW", "program": "VASP 6.6.1", "values": {"volume": 18.0, "a": 5.262, "c": 9.01}, "magnetic_order": "ferromagnetic"}, {"method": "PBE+D3", "program": "our DFT code", "values": {"volume": 17.5, "a": 5.229, "c": 8.867}, "magnetic_order": "ferromagnetic", "vCPU_hours": 1.4, "longest_run": "Our DFT code, PBE+D3 relaxation (12 atoms, 600 k-points, spin-polarised, 5 steps): 79 s on 16 vCPUs (AMD EPYC)"}, {"method": "rev-vdW-DF2", "program": "VASP 6.6.1", "values": {"volume": 17.73, "a": 5.237, "c": 8.959}, "magnetic_order": "ferromagnetic"}, {"method": "revPBE+D3", "program": "our DFT code", "values": {"volume": 17.27, "a": 5.21, "c": 8.816}, "magnetic_order": "ferromagnetic", "vCPU_hours": 1.4, "longest_run": "Our DFT code, revPBE+D3 single point (12 atoms, 600 k-points, spin-polarised): 3.0 min on 4 vCPUs (Intel Xeon)"}, {"method": "rVV10", "program": "VASP 6.6.1", "values": {"volume": 18.49, "a": 5.315, "c": 9.07}, "magnetic_order": "ferromagnetic"}, {"method": "vdW-DF-cx", "program": "VASP 6.6.1", "values": {"volume": 17.44, "a": 5.212, "c": 8.894}, "magnetic_order": "ferromagnetic"}, {"method": "vdW-DF2", "program": "VASP 6.6.1", "values": {"volume": 19.53, "a": 5.399, "c": 9.282}, "magnetic_order": "ferromagnetic"}, {"method": "vdW-DF3-opt2", "program": "VASP 6.6.1", "values": {"volume": 17.67, "a": 5.233, "c": 8.941}, "magnetic_order": "ferromagnetic"}], "meta-GGAs": [{"method": "LAK", "program": "VASP 6.6.1", "values": {"volume": 19.2, "a": 5.432, "c": 9.018}, "magnetic_order": "ferrimagnetic"}, {"method": "r²SCAN", "program": "our DFT code", "values": {"volume": 17.9, "a": 5.271, "c": 8.928}, "magnetic_order": "ferrimagnetic", "vCPU_hours": 8.1, "longest_run": "Our DFT code, r²SCAN single point (12 atoms, 196 k-points, spin-polarised, light settings): 3.8 min on 4 vCPUs (AMD EPYC)"}, {"method": "r²SCAN", "program": "VASP 6.6.1", "values": {"volume": 17.9, "a": 5.26, "c": 8.964}, "magnetic_order": "ferrimagnetic"}, {"method": "r²SCAN", "program": "ABINIT 10.8.3", "values": {"volume": 18.02, "a": 5.269, "c": 8.993}, "magnetic_order": "ferrimagnetic"}, {"method": "r²SCAN+D3", "program": "our DFT code", "values": {"volume": 17.63, "a": 5.238, "c": 8.902}, "magnetic_order": "ferrimagnetic", "vCPU_hours": 6.9, "longest_run": "Our DFT code, r²SCAN+D3 single point (12 atoms, 196 k-points, spin-polarised, light settings): 4.8 min on 4 vCPUs (Intel Xeon)"}, {"method": "r²SCAN+D4", "program": "our DFT code", "values": {"volume": 17.77, "a": 5.258, "c": 8.907}, "magnetic_order": "ferrimagnetic", "vCPU_hours": 6.7, "longest_run": "Our DFT code, r²SCAN+D4 single point (12 atoms, 196 k-points, spin-polarised, light settings): 3.1 min on 4 vCPUs (Intel Xeon)"}, {"method": "r²SCAN+rVV10", "program": "our DFT code", "values": {"volume": 17.69, "a": 5.245, "c": 8.908}, "magnetic_order": "ferrimagnetic", "vCPU_hours": 6.9, "longest_run": "Our DFT code, r²SCAN+rVV10 single point (12 atoms, 196 k-points, spin-polarised, light settings): 2.7 min on 4 vCPUs (Intel Xeon)"}], "hybrid functionals": [{"method": "B3LYP", "program": "our DFT code", "values": {"volume": 18.56, "a": 5.3, "c": 9.155}, "magnetic_order": "ferrimagnetic", "vCPU_hours": 15, "longest_run": "Our DFT code, B3LYP relaxation (12 atoms, 75 k-points, spin-polarised, 7 steps): 11 min on 16 vCPUs (AMD EPYC)"}, {"method": "HSE06", "program": "our DFT code", "values": {"volume": 17.85, "a": 5.233, "c": 9.031}, "magnetic_order": "ferrimagnetic", "vCPU_hours": 17, "longest_run": "Our DFT code, HSE06 relaxation (12 atoms, 75 k-points, spin-polarised, 5 steps): 24 min on 16 vCPUs (Intel Xeon)"}, {"method": "HSE06+D3", "program": "our DFT code", "values": {"volume": 17.01, "a": 5.153, "c": 8.878}, "magnetic_order": "ferrimagnetic", "vCPU_hours": 13, "longest_run": "Our DFT code, HSE06+D3 relaxation (12 atoms, 75 k-points, spin-polarised, 6 steps): 17 min on 16 vCPUs (Intel Xeon)"}, {"method": "HSEsol", "program": "our DFT code", "values": {"volume": 17.33, "a": 5.176, "c": 8.96}, "magnetic_order": "ferrimagnetic", "vCPU_hours": 11, "longest_run": "Our DFT code, HSEsol relaxation (12 atoms, 75 k-points, spin-polarised, 6 steps): 8.9 min on 16 vCPUs (AMD EPYC)"}, {"method": "PBE0", "program": "our DFT code", "values": {"volume": 18.0, "a": 5.253, "c": 9.039}, "magnetic_order": "ferrimagnetic", "vCPU_hours": 15, "longest_run": "Our DFT code, PBE0 relaxation (12 atoms, 75 k-points, spin-polarised, 6 steps): 14 min on 16 vCPUs (Intel Xeon)"}, {"method": "r²SCAN0", "program": "our DFT code", "values": {"volume": 18.04, "a": 5.255, "c": 9.054}, "magnetic_order": "ferrimagnetic", "vCPU_hours": 16, "longest_run": "Our DFT code, r²SCAN0 relaxation (12 atoms, 75 k-points, spin-polarised, 6 steps): 12 min on 16 vCPUs (AMD EPYC)"}, {"method": "r²SCANh", "program": "our DFT code", "values": {"volume": 17.9, "a": 5.272, "c": 8.926}, "magnetic_order": "ferrimagnetic", "vCPU_hours": 11, "longest_run": "Our DFT code, r²SCANh relaxation (12 atoms, 75 k-points, spin-polarised, 4 steps): 6.6 min on 16 vCPUs (AMD EPYC)"}]}, "without_a_value": [{"methods": ["SCAN in VASP"], "why": "Our set-up doesn't run it."}, {"methods": ["revTPSS in VASP"], "why": "Our set-up doesn't run it."}, {"methods": ["MS2 in VASP"], "why": "Our set-up doesn't run it."}, {"methods": ["r²SCAN-L in VASP"], "why": "Our set-up doesn't run it."}, {"methods": ["OFR2 in VASP"], "why": "Our set-up doesn't run it."}]}